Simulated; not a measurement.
{"formula": "Li3YS3", "space_group": "R-3", "property": "refractive index and optical absorption", "method": {"name": "r²SCAN by independent particles, moved to HSE06's gap, without excitons, local fields, phonons or spin–orbit coupling", "program": "dft", "known_error": "In our tests on 54 crystals with direct gaps over 1.2 eV, it missed the refractive index measured below the gap by 3% on average, while Abbe numbers were about a quarter too high, and absorption near the edge was often only half the measured."}, "notes": ["The onsets share the error of HSE06's gap. In our tests on 150 semiconductors to which it gave 1 to 4 eV, HSE06 missed the measured gap by 0.3 eV on average, and was up to about 1 eV too narrow in ionic ones.", "Coordinates of k are in the reciprocal axes of the conventional cell.", "The remaining notes are on the crystal's structure and ground state.", "The gap in r²SCAN is typically 20 to 30% too narrow, by our tests."], "values": {"refractive_index_at_long_wavelengths": 2.11, "electronic_permittivity": 4.46, "refractive_index_at_589_nm": 2.19, "refractive_index_at_589_nm_by_polarisation": {"across c": 2.18, "along c": 2.21}, "birefringence_at_long_wavelengths": 0.021, "birefringence_at_589_nm": 0.026, "abbe_number": 19, "onset_of_direct_absorption_at_1_per_μm_eV": 4.33, "onset_above_band_gap_eV": 0.35, "onset_of_direct_absorption_at_10_per_μm_eV": 4.59, "direct_absorption_at_589_nm_per_μm": 0, "efficiency_of_an_ideal_solar_cell_0.5_μm_thick_by_direct_absorption_percent": 0.0}, "structure": {"cell": {"a": 6.966, "c": 19.305}, "sites": [["Li", "18f", 0.0102, 0.3044, 0.1215], ["Y", "6c", 0, 0, 0.3336], ["S", "18f", 0.0042, 0.3658, 0.9164]], "relaxed_in": "r²SCAN", "starting_structure": "a calculated one from the Alexandria database"}, "ground_state": {"method": "r²SCAN", "program": "dft", "energy_above_hull_meV_per_atom": 20, "magnetic_order": "none"}, "notes_on_the_results": {"notes": ["Every transition is moved up by 0.61 eV, which makes the least direct gap 4.32 eV, as in HSE06. The band gap in HSE06 is 3.98 eV, and without phonons nothing is absorbed between the two.", "The transition across r²SCAN's least direct gap, at a point near k = (0, 0.44, 0.06), is weak: its Kane energy 2|p|²/m is 0.03 eV, as a mean over polarisations. The first transition at that point whose mean Kane energy is 1 eV or more lies 0.45 eV higher.", "Some polarisation reaches 1 per μm at 4.32 eV, and at 4.44 eV all of them do, a spread of 0.12 eV. By axis, it is first reached at 4.44 eV across c and 4.32 eV along c.", "Up to 11 eV, the mean ε₂, smoothed by 0.1 eV, has peaks of 7.0 at 5.0 eV and 7.6 at 7.6 eV."]}, "run_times": {"this_property": ["HSE06 single point with band energies (14 atoms, 25 k-points, bands at 4 k-points): 19 s on 16 vCPUs (AMD EPYC).", "r²SCAN single point with independent-particle optics, 2 runs (14 atoms, 4×4×4 k-mesh): 6 s (1 k-point for the optics, 39 empty bands) and 13 min (63 empty bands, k·p interpolation between the k-points) on 4 vCPUs (Intel Xeon).", "Together these used 56 vCPU-minutes."]}}